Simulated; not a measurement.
{"material": "amorphous B₀.₈Hf₀.₂O₁.₆ on GaN", "family": "amorphous insulators on GaN and silicon carbide", "design": {"channel": "GaN", "host": "B", "guest": "Hf", "share": 0.2, "nitrogen": 0}, "what": "one periodic stack of amorphous B₀.₈Hf₀.₂O₁.₆ and GaN(0001), with two interfaces", "formula": "Ga120Hf10B40H18N120O89", "method": "Quenched from the melt with the learned potential PET-MAD, and partly relaxed in r²SCAN with the channel's inner planes held. The barriers use this stack's line-up, HSE06 edges for the channel, and dielectric-dependent PBE0 edges for the vibrating glass. The channel is two mirrored halves, whose backs are capped with hydrogen and face each other across a gap.", "check_against_measurements": {"summary": "Barriers for holes were compared with 18 photoemission values from three groups, mostly of simple oxides on GaN. A change of insulator within one group's values was 0.63 eV off, against 1.03 eV for predicting no change, but among the metal oxides alone it was hardly better than predicting no change. Barriers for electrons failed the same check (1.6 eV off, no better than no change), and oxynitrides, the interface's own dipole and the other properties are unchecked.", "properties": {"barrier for holes": {"bar": "missed, with an error in a change of 0.63 eV, where 0.5 was allowed and predicting no change gives 1.03", "least_change_taken_as_resolved": "0.65 eV"}}, "failed": {"barrier for electrons": "an error in a change of 1.63 eV, against a bar of 0.50 and 1.60 for predicting no change"}}, "known_limit": "Against 12 measured cases on GaN and SiC, ten of this method's conduction edges were within about 0.8 eV, as often high as low. MgO's was about 3 eV too low, and that of an oxide of Al and Ti 1.5 eV too high. So a change in the barrier for electrons between insulators was no better than predicting none.", "caveats": ["By our own rule, a cell is partly crystallised if its cations' strongest Bragg peak is over half a perfect crystal's. Glassy ones have 0.15 to 0.4 of it, and some lie between.", "The hybrid's gaps of these glasses can miss those of real films by about 2 eV either way. Silica's is 9.9 eV against a measured 8.9 (Afanas'ev and Stesmans, 2000), and MgO's barriers on GaN are 2.3 eV for holes and 0.1 for electrons, against a measured 1.2 and 2.8 (Supardan and colleagues, 2019)."], "quench_ps": 13.8, "partly_crystallised": false, "strongest_bragg_peak_of_the_cations": 0.178, "barriers_ev": {"electrons": 4.087, "holes": 1.797}, "r2scan_gap_at_one_k_point_ev": 2.122, "largest_force_left_ev_angstrom": 0.039, "structure_from_learned_potential": {"lattice_angstrom": [[9.567, 5.524, 0.0], [-9.567, 5.524, 0.0], [0.0, 0.0, 48.996]], "sites_fractional": [["Ga", 0.9991, 0.4965, 0.5735], ["Ga", 0.1645, 0.8279, 0.5721], ["Ga", 0.001, 0.9996, 0.5727], ["Ga", 0.1687, 0.3296, 0.5747], ["Ga", 0.3367, 0.672, 0.5748], ["Ga", 0.3383, 0.1692, 0.5733], ["Ga", 0.4994, 0.4978, 0.5718], ["Ga", 0.6702, 0.8314, 0.5741], ["Ga", 0.5039, 0.9987, 0.5686], ["Ga", 0.6677, 0.3366, 0.571], ["Ga", 0.8329, 0.6671, 0.5677], ["Ga", 0.8275, 0.1576, 0.5749], ["N", 0.167, 0.662, 0.56], ["N", 0.3338, 0.9969, 0.5608], ["N", 0.1699, 0.1642, 0.56], ["N", 0.3325, 0.502, 0.5609], ["N", 0.5067, 0.8346, 0.5593], ["N", 0.5013, 0.3331, 0.5575], ["N", 0.6633, 0.6646, 0.5581], ["N", 0.8333, 0.9969, 0.5596], ["N", 0.6676, 0.1693, 0.5597], ["N", 0.8353, 0.4993, 0.5583], ["N", 0.0028, 0.8349, 0.5586], ["N", 0.9976, 0.3261, 0.5619], ["Ga", 0.167, 0.6654, 0.5201], ["Ga", 0.3327, 0.0001, 0.5197], ["Ga", 0.1673, 0.1666, 0.5202], ["Ga", 0.3329, 0.5003, 0.5206], ["Ga", 0.501, 0.8321, 0.5195], ["Ga", 0.5, 0.3336, 0.5189], ["Ga", 0.665, 0.6664, 0.519], ["Ga", 0.8329, 0.9992, 0.5201], ["Ga", 0.6681, 0.168, 0.5193], ["Ga", 0.8338, 0.4994, 0.5189], ["Ga", 0.001, 0.8348, 0.5191], ["Ga", 0.9998, 0.3317, 0.5209], ["N", 0.0, 0.5, 0.5066], ["N", 0.1667, 0.8333, 0.5066], ["N", 0.0, 0.0, 0.5066], ["N", 0.1667, 0.3333, 0.5066], ["N", 0.3333, 0.6667, 0.5066], ["N", 0.3333, 0.1667, 0.5066], ["N", 0.5, 0.5, 0.5066], ["N", 0.6667, 0.8333, 0.5066], ["N", 0.5, 0.0, 0.5066], ["N", 0.6667, 0.3333, 0.5066], ["N", 0.8333, 0.6667, 0.5066], ["N", 0.8333, 0.1667, 0.5066], ["Ga", 0.0, 0.5, 0.4666], ["Ga", 0.1667, 0.8333, 0.4666], ["Ga", 0.0, 0.0, 0.4666], ["Ga", 0.1667, 0.3333, 0.4666], ["Ga", 0.3333, 0.6667, 0.4666], ["Ga", 0.3333, 0.1667, 0.4666], ["Ga", 0.5, 0.5, 0.4666], ["Ga", 0.6667, 0.8333, 0.4666], ["Ga", 0.5, 0.0, 0.4666], ["Ga", 0.6667, 0.3333, 0.4666], ["Ga", 0.8333, 0.6667, 0.4666], ["Ga", 0.8333, 0.1667, 0.4666], ["N", 0.1667, 0.6667, 0.4536], ["N", 0.3333, 1.0, 0.4536], ["N", 0.1667, 0.1667, 0.4536], ["N", 0.3333, 0.5, 0.4536], ["N", 0.5, 0.8333, 0.4536], ["N", 0.5, 0.3333, 0.4536], ["N", 0.6667, 0.6667, 0.4536], ["N", 0.8333, 1.0, 0.4536], ["N", 0.6667, 0.1667, 0.4536], ["N", 0.8333, 0.5, 0.4536], ["N", 0.0, 0.8333, 0.4536], ["N", 1.0, 0.3333, 0.4536], ["Ga", 0.1667, 0.6667, 0.4136], ["Ga", 0.3333, 1.0, 0.4136], ["Ga", 0.1667, 0.1667, 0.4136], ["Ga", 0.3333, 0.5, 0.4136], ["Ga", 0.5, 0.8333, 0.4136], ["Ga", 0.5, 0.3333, 0.4136], ["Ga", 0.6667, 0.6667, 0.4136], ["Ga", 0.8333, 1.0, 0.4136], ["Ga", 0.6667, 0.1667, 0.4136], ["Ga", 0.8333, 0.5, 0.4136], ["Ga", 0.0, 0.8333, 0.4136], ["Ga", 1.0, 0.3333, 0.4136], ["N", 0.0, 0.5, 0.4006], ["N", 0.1667, 0.8333, 0.4006], ["N", 0.0, 0.0, 0.4006], ["N", 0.1667, 0.3333, 0.4006], ["N", 0.3333, 0.6667, 0.4006], ["N", 0.3333, 0.1667, 0.4006], ["N", 0.5, 0.5, 0.4006], ["N", 0.6667, 0.8333, 0.4006], ["N", 0.5, 0.0, 0.4006], ["N", 0.6667, 0.3333, 0.4006], ["N", 0.8333, 0.6667, 0.4006], ["N", 0.8333, 0.1667, 0.4006], ["Ga", 0.0, 0.5, 0.3606], ["Ga", 0.1667, 0.8333, 0.3606], ["Ga", 0.0, 0.0, 0.3606], ["Ga", 0.1667, 0.3333, 0.3606], ["Ga", 0.3333, 0.6667, 0.3606], ["Ga", 0.3333, 0.1667, 0.3606], ["Ga", 0.5, 0.5, 0.3606], ["Ga", 0.6667, 0.8333, 0.3606], ["Ga", 0.5, 0.0, 0.3606], ["Ga", 0.6667, 0.3333, 0.3606], ["Ga", 0.8333, 0.6667, 0.3606], ["Ga", 0.8333, 0.1667, 0.3606], ["N", 0.1667, 0.6667, 0.3476], ["N", 0.3333, 1.0, 0.3476], ["N", 0.1667, 0.1667, 0.3476], ["N", 0.3333, 0.5, 0.3476], ["N", 0.5, 0.8333, 0.3476], ["N", 0.5, 0.3333, 0.3476], ["N", 0.6667, 0.6667, 0.3476], ["N", 0.8333, 1.0, 0.3476], ["N", 0.6667, 0.1667, 0.3476], ["N", 0.8333, 0.5, 0.3476], ["N", 0.0, 0.8333, 0.3476], ["N", 1.0, 0.3333, 0.3476], ["H", 0.3333, 1.0, 0.3267], ["H", 0.1667, 0.1667, 0.3267], ["H", 0.3333, 0.5, 0.3267], ["H", 0.5, 0.8333, 0.3267], ["H", 0.6667, 0.6667, 0.3267], ["H", 0.6667, 0.1667, 0.3267], ["H", 0.8333, 0.5, 0.3267], ["H", 0.0, 0.8333, 0.3267], ["H", 1.0, 0.3333, 0.3267], ["Ga", 0.9992, 0.5042, 0.0023], ["Ga", 0.1627, 0.8273, 0.9996], ["Ga", 0.9904, 0.9916, 0.9988], ["Ga", 0.1681, 0.3262, 0.9976], ["Ga", 0.3288, 0.6619, 0.0004], ["Ga", 0.327, 0.1663, 0.999], ["Ga", 0.4993, 0.504, 0.9991], ["Ga", 0.6646, 0.8327, 0.002], ["Ga", 0.4983, 0.9984, 0.0063], ["Ga", 0.6706, 0.3406, 0.0008], ["Ga", 0.8344, 0.6679, 0.0021], ["Ga", 0.8341, 0.1668, 0.9992], ["N", 0.1675, 0.6652, 0.0141], ["N", 0.3305, 0.9988, 0.0119], ["N", 0.157, 0.1573, 0.0132], ["N", 0.3286, 0.4943, 0.0132], ["N", 0.4965, 0.8317, 0.0146], ["N", 0.4991, 0.3346, 0.0115], ["N", 0.6668, 0.6678, 0.0143], ["N", 0.8301, 0.0009, 0.0133], ["N", 0.6665, 0.1677, 0.0125], ["N", 0.8341, 0.5028, 0.0154], ["N", 0.0029, 0.8355, 0.0137], ["N", 0.0007, 0.334, 0.0111], ["Ga", 0.1674, 0.6667, 0.0535], ["Ga", 0.331, 1.0, 0.0531], ["Ga", 0.1647, 0.1653, 0.0525], ["Ga", 0.3324, 0.4984, 0.0526], ["Ga", 0.4994, 0.8316, 0.0542], ["Ga", 0.4996, 0.3341, 0.0522], ["Ga", 0.6664, 0.6661, 0.0534], ["Ga", 0.8338, 0.0003, 0.053], ["Ga", 0.6685, 0.1682, 0.0534], ["Ga", 0.8337, 0.5009, 0.0541], ["Ga", 0.0007, 0.8345, 0.0531], ["Ga", 0.0014, 0.3334, 0.0521], ["N", 0.0, 0.5, 0.0661], ["N", 0.1667, 0.8333, 0.0661], ["N", 0.0, 0.0, 0.0661], ["N", 0.1667, 0.3333, 0.0661], ["N", 0.3333, 0.6667, 0.0661], ["N", 0.3333, 0.1667, 0.0661], ["N", 0.5, 0.5, 0.0661], ["N", 0.6667, 0.8333, 0.0661], ["N", 0.5, 0.0, 0.0661], ["N", 0.6667, 0.3333, 0.0661], ["N", 0.8333, 0.6667, 0.0661], ["N", 0.8333, 0.1667, 0.0661], ["Ga", 0.0, 0.5, 0.106], ["Ga", 0.1667, 0.8333, 0.106], ["Ga", 0.0, 0.0, 0.106], ["Ga", 0.1667, 0.3333, 0.106], ["Ga", 0.3333, 0.6667, 0.106], ["Ga", 0.3333, 0.1667, 0.106], ["Ga", 0.5, 0.5, 0.106], ["Ga", 0.6667, 0.8333, 0.106], ["Ga", 0.5, 0.0, 0.106], ["Ga", 0.6667, 0.3333, 0.106], ["Ga", 0.8333, 0.6667, 0.106], ["Ga", 0.8333, 0.1667, 0.106], ["N", 0.1667, 0.6667, 0.1191], ["N", 0.3333, 1.0, 0.1191], ["N", 0.1667, 0.1667, 0.1191], ["N", 0.3333, 0.5, 0.1191], ["N", 0.5, 0.8333, 0.1191], ["N", 0.5, 0.3333, 0.1191], ["N", 0.6667, 0.6667, 0.1191], ["N", 0.8333, 1.0, 0.1191], ["N", 0.6667, 0.1667, 0.1191], ["N", 0.8333, 0.5, 0.1191], ["N", 0.0, 0.8333, 0.1191], ["N", 1.0, 0.3333, 0.1191], ["Ga", 0.1667, 0.6667, 0.159], ["Ga", 0.3333, 1.0, 0.159], ["Ga", 0.1667, 0.1667, 0.159], ["Ga", 0.3333, 0.5, 0.159], ["Ga", 0.5, 0.8333, 0.159], ["Ga", 0.5, 0.3333, 0.159], ["Ga", 0.6667, 0.6667, 0.159], ["Ga", 0.8333, 1.0, 0.159], ["Ga", 0.6667, 0.1667, 0.159], ["Ga", 0.8333, 0.5, 0.159], ["Ga", 0.0, 0.8333, 0.159], ["Ga", 1.0, 0.3333, 0.159], ["N", 0.0, 0.5, 0.1721], ["N", 0.1667, 0.8333, 0.1721], ["N", 0.0, 0.0, 0.1721], ["N", 0.1667, 0.3333, 0.1721], ["N", 0.3333, 0.6667, 0.1721], ["N", 0.3333, 0.1667, 0.1721], ["N", 0.5, 0.5, 0.1721], ["N", 0.6667, 0.8333, 0.1721], ["N", 0.5, 0.0, 0.1721], ["N", 0.6667, 0.3333, 0.1721], ["N", 0.8333, 0.6667, 0.1721], ["N", 0.8333, 0.1667, 0.1721], ["Ga", 0.0, 0.5, 0.212], ["Ga", 0.1667, 0.8333, 0.212], ["Ga", 0.0, 0.0, 0.212], ["Ga", 0.1667, 0.3333, 0.212], ["Ga", 0.3333, 0.6667, 0.212], ["Ga", 0.3333, 0.1667, 0.212], ["Ga", 0.5, 0.5, 0.212], ["Ga", 0.6667, 0.8333, 0.212], ["Ga", 0.5, 0.0, 0.212], ["Ga", 0.6667, 0.3333, 0.212], ["Ga", 0.8333, 0.6667, 0.212], ["Ga", 0.8333, 0.1667, 0.212], ["N", 0.1667, 0.6667, 0.2251], ["N", 0.3333, 1.0, 0.2251], ["N", 0.1667, 0.1667, 0.2251], ["N", 0.3333, 0.5, 0.2251], ["N", 0.5, 0.8333, 0.2251], ["N", 0.5, 0.3333, 0.2251], ["N", 0.6667, 0.6667, 0.2251], ["N", 0.8333, 1.0, 0.2251], ["N", 0.6667, 0.1667, 0.2251], ["N", 0.8333, 0.5, 0.2251], ["N", 0.0, 0.8333, 0.2251], ["N", 1.0, 0.3333, 0.2251], ["H", 0.3333, 1.0, 0.2459], ["H", 0.1667, 0.1667, 0.2459], ["H", 0.3333, 0.5, 0.2459], ["H", 0.5, 0.8333, 0.2459], ["H", 0.6667, 0.6667, 0.2459], ["H", 0.6667, 0.1667, 0.2459], ["H", 0.8333, 0.5, 0.2459], ["H", 0.0, 0.8333, 0.2459], ["H", 1.0, 0.3333, 0.2459], ["O", 0.253, 0.2824, 0.698], ["B", 0.466, 0.7254, 0.8979], ["O", 0.3075, 0.3791, 0.6529], ["O", 0.6952, 0.0966, 0.9229], ["O", 0.2166, 0.5425, 0.8582], ["Hf", 0.4497, 0.9097, 0.7375], ["Hf", 0.1268, 0.8024, 0.8205], ["O", 0.034, 0.5096, 0.7091], ["B", 0.0419, 0.0176, 0.6332], ["O", 0.4614, 0.7757, 0.7121], ["O", 0.2482, 0.9839, 0.8036], ["B", 0.7967, 0.3219, 0.7924], ["Hf", 0.8323, 0.515, 0.6309], ["B", 0.2358, 0.3545, 0.7757], ["O", 0.4738, 0.7808, 0.7709], ["O", 0.8603, 0.994, 0.8996], ["O", 0.4239, 0.5925, 0.8864], ["B", 0.1593, 0.7709, 0.7523], ["B", 0.3128, 0.0656, 0.8611], ["B", 0.0018, 0.1988, 0.6556], ["O", 0.5124, 0.5672, 0.9641], ["B", 0.3703, 0.663, 0.6285], ["B", 0.2586, 0.3997, 0.6282], ["O", 0.8014, 0.4198, 0.6652], ["O", 0.9384, 0.7775, 0.815], ["O", 0.3254, 0.4907, 0.7758], ["O", 0.6639, 0.7849, 0.8517], ["O", 0.8264, 0.2868, 0.7004], ["O", 0.1137, 0.9486, 0.6395], ["O", 0.0227, 0.0061, 0.7681], ["O", 0.8274, 0.9034, 0.7973], ["B", 0.9536, 0.3659, 0.712], ["O", 0.4388, 0.692, 0.6529], ["O", 0.1515, 0.956, 0.9107], ["O", 0.5339, 0.4358, 0.779], ["O", 0.063, 0.4806, 0.7631], ["O", 0.6693, 0.7727, 0.6103], ["O", 0.7826, 0.7715, 0.9282], ["O", 0.1476, 0.8299, 0.6908], ["B", 0.78, 0.0766, 0.6327], ["B", 0.7899, 0.1994, 0.9381], ["Hf", 0.6353, 0.7775, 0.6623], ["B", 0.1679, 0.6204, 0.8446], ["O", 0.0335, 0.0927, 0.6545], ["O", 0.4429, 0.1868, 0.7755], ["O", 0.82, 0.6674, 0.6056], ["O", 0.1828, 0.2934, 0.6108], ["B", 0.8966, 0.9865, 0.7747], ["O", 0.6155, 0.1964, 0.6766], ["O", 0.8885, 0.4668, 0.7935], ["B", 0.8303, 0.7891, 0.8072], ["B", 0.4817, 0.8116, 0.7979], ["O", 0.3024, 0.1605, 0.9628], ["O", 0.6159, 0.8171, 0.9646], ["B", 0.3145, 0.6098, 0.8771], ["O", 0.2742, 0.5271, 0.6211], ["O", 0.5899, 0.8095, 0.9089], ["O", 0.6526, 0.3642, 0.6102], ["O", 0.7296, 0.3652, 0.9657], ["B", 0.6195, 0.7299, 0.8275], ["O", 0.8949, 0.1986, 0.642], ["O", 0.5021, 0.7117, 0.8133], ["O", 0.3905, 0.7574, 0.6088], ["B", 0.1665, 0.5846, 0.7195], ["O", 0.174, 0.2868, 0.9618], ["O", 0.2719, 0.1316, 0.7283], ["B", 0.3162, 0.2077, 0.705], ["B", 0.0331, 0.3462, 0.7567], ["O", 0.827, 0.1428, 0.9614], ["O", 0.6836, 0.7526, 0.7002], ["O", 0.0484, 0.6585, 0.9224], ["O", 0.347, 0.7361, 0.891], ["B", 0.8516, 0.7902, 0.9521], ["O", 0.0775, 0.6898, 0.7769], ["O", 0.4973, 0.4545, 0.6087], ["B", 0.493, 0.6785, 0.962], ["O", 0.2638, 0.5449, 0.7145], ["O", 0.6813, 0.2557, 0.8079], ["O", 0.7196, 0.9702, 0.6512], ["O", 0.851, 0.6845, 0.9654], ["O", 0.4079, 0.2033, 0.6085], ["O", 0.9058, 0.9282, 0.963], ["O", 0.0791, 0.6569, 0.8571], ["B", 0.7489, 0.3023, 0.6804], ["O", 0.0697, 0.8193, 0.7388], ["O", 0.8662, 0.3399, 0.9329], ["Hf", 0.0851, 0.7804, 0.8901], ["B", 0.8532, 0.4156, 0.9531], ["B", 0.2202, 0.095, 0.9051], ["B", 0.4974, 0.1466, 0.6923], ["B", 0.0485, 0.7958, 0.7119], ["O", 0.213, 0.7068, 0.734], ["O", 0.8338, 0.2453, 0.7751], ["O", 0.9066, 0.7512, 0.8785], ["O", 0.724, 0.6696, 0.6466], ["O", 0.1497, 0.7811, 0.9638], ["O", 0.9738, 0.9988, 0.6095], ["O", 0.9904, 0.2984, 0.7309], ["Hf", 0.7706, 0.8065, 0.8866], ["B", 0.4027, 0.6379, 0.7174], ["O", 0.7015, 0.7165, 0.7492], ["O", 0.7319, 0.0727, 0.6069], ["O", 0.2138, 0.1918, 0.9215], ["O", 0.3007, 0.1422, 0.8816], ["O", 0.0866, 0.309, 0.672], ["Hf", 0.2136, 0.0445, 0.7636], ["B", 0.6393, 0.6952, 0.7247], ["O", 0.1372, 0.7914, 0.6085], ["O", 0.2874, 0.2605, 0.7796], ["O", 0.2119, 0.6752, 0.8198], ["O", 0.4864, 0.9219, 0.81], ["B", 0.7545, 0.1089, 0.7643], ["B", 0.0076, 0.5429, 0.778], ["B", 0.4319, 0.3044, 0.7778], ["O", 0.6195, 0.0574, 0.7575], ["O", 0.0112, 0.7093, 0.6496], ["B", 0.7336, 0.7039, 0.6195], ["O", 0.21, 0.924, 0.8572], ["O", 0.0959, 0.2888, 0.7722], ["O", 0.4605, 0.0387, 0.7096], ["B", 0.5108, 0.3383, 0.6108], ["O", 0.2873, 0.9007, 0.7595], ["O", 0.925, 0.7185, 0.6967], ["B", 0.2302, 0.2143, 0.9491], ["B", 0.0648, 0.6668, 0.9493], ["Hf", 0.5334, 0.6161, 0.7745], ["O", 0.4236, 0.2158, 0.6897], ["Hf", 0.483, 0.0989, 0.8086], ["B", 0.0241, 0.7485, 0.6765], ["O", 0.368, 0.674, 0.964], ["B", 0.0944, 0.8246, 0.6306], ["Hf", 0.7558, 0.9581, 0.9346], ["O", 0.4276, 0.1262, 0.8448], ["O", 0.8244, 0.0377, 0.761], ["B", 0.2201, 0.3239, 0.6745], ["O", 0.4901, 0.592, 0.7282], ["O", 0.9798, 0.5317, 0.964], ["O", 0.6889, 0.6769, 0.8112], ["O", 0.9515, 0.4773, 0.6096]]}, "structure_after_r2scan": {"lattice_angstrom": [[9.567, 5.524, 0.0], [-9.567, 5.524, 0.0], [0.0, 0.0, 48.996]], "sites_fractional": [["Ga", 0.0003, 0.4985, 0.5731], ["Ga", 0.167, 0.8316, 0.5723], ["Ga", 0.0015, 0.0014, 0.5723], ["Ga", 0.1688, 0.3304, 0.5747], ["Ga", 0.3373, 0.6738, 0.5742], ["Ga", 0.3402, 0.1692, 0.5732], ["Ga", 0.4993, 0.4986, 0.5718], ["Ga", 0.6704, 0.832, 0.5739], ["Ga", 0.5112, 0.0015, 0.5715], ["Ga", 0.6685, 0.3389, 0.5707], ["Ga", 0.8342, 0.6687, 0.5679], ["Ga", 0.8249, 0.1581, 0.5734], ["N", 0.1676, 0.6648, 0.56], ["N", 0.3389, 0.9986, 0.5612], ["N", 0.1716, 0.1657, 0.56], ["N", 0.3326, 0.5029, 0.5608], ["N", 0.5081, 0.8363, 0.5593], ["N", 0.5018, 0.3348, 0.5574], ["N", 0.6641, 0.6654, 0.5582], ["N", 0.8333, 0.9978, 0.5592], ["N", 0.6676, 0.1727, 0.5588], ["N", 0.8362, 0.5013, 0.5582], ["N", 0.0039, 0.8365, 0.5586], ["N", 0.9977, 0.3271, 0.5617], ["Ga", 0.167, 0.6661, 0.5202], ["Ga", 0.3343, 0.0003, 0.5203], ["Ga", 0.1676, 0.1668, 0.5202], ["Ga", 0.3329, 0.5004, 0.5206], ["Ga", 0.5014, 0.8333, 0.5197], ["Ga", 0.5001, 0.3337, 0.5189], ["Ga", 0.6651, 0.6665, 0.5191], ["Ga", 0.8328, 0.9991, 0.5198], ["Ga", 0.6669, 0.1677, 0.5192], ["Ga", 0.8337, 0.4995, 0.5189], ["Ga", 0.0013, 0.8349, 0.5192], ["Ga", 0.9998, 0.332, 0.5208], ["N", 0.0, 0.5, 0.5066], ["N", 0.1667, 0.8333, 0.5066], ["N", 0.0, 0.0, 0.5066], ["N", 0.1667, 0.3333, 0.5066], ["N", 0.3333, 0.6667, 0.5066], ["N", 0.3333, 0.1667, 0.5066], ["N", 0.5, 0.5, 0.5066], ["N", 0.6667, 0.8333, 0.5066], ["N", 0.5, 0.0, 0.5066], ["N", 0.6667, 0.3333, 0.5066], ["N", 0.8333, 0.6667, 0.5066], ["N", 0.8333, 0.1667, 0.5066], ["Ga", 0.0, 0.5, 0.4666], ["Ga", 0.1667, 0.8333, 0.4666], ["Ga", 0.0, 0.0, 0.4666], ["Ga", 0.1667, 0.3333, 0.4666], ["Ga", 0.3333, 0.6667, 0.4666], ["Ga", 0.3333, 0.1667, 0.4666], ["Ga", 0.5, 0.5, 0.4666], ["Ga", 0.6667, 0.8333, 0.4666], ["Ga", 0.5, 0.0, 0.4666], ["Ga", 0.6667, 0.3333, 0.4666], ["Ga", 0.8333, 0.6667, 0.4666], ["Ga", 0.8333, 0.1667, 0.4666], ["N", 0.1667, 0.6667, 0.4536], ["N", 0.3333, 1.0, 0.4536], ["N", 0.1667, 0.1667, 0.4536], ["N", 0.3333, 0.5, 0.4536], ["N", 0.5, 0.8333, 0.4536], ["N", 0.5, 0.3333, 0.4536], ["N", 0.6667, 0.6667, 0.4536], ["N", 0.8333, 1.0, 0.4536], ["N", 0.6667, 0.1667, 0.4536], ["N", 0.8333, 0.5, 0.4536], ["N", 0.0, 0.8333, 0.4536], ["N", 1.0, 0.3333, 0.4536], ["Ga", 0.1667, 0.6667, 0.4136], ["Ga", 0.3333, 1.0, 0.4136], ["Ga", 0.1667, 0.1667, 0.4136], ["Ga", 0.3333, 0.5, 0.4136], ["Ga", 0.5, 0.8333, 0.4136], ["Ga", 0.5, 0.3333, 0.4136], ["Ga", 0.6667, 0.6667, 0.4136], ["Ga", 0.8333, 1.0, 0.4136], ["Ga", 0.6667, 0.1667, 0.4136], ["Ga", 0.8333, 0.5, 0.4136], ["Ga", 0.0, 0.8333, 0.4136], ["Ga", 1.0, 0.3333, 0.4136], ["N", 0.0, 0.5, 0.4006], ["N", 0.1667, 0.8333, 0.4006], ["N", 0.0, 0.0, 0.4006], ["N", 0.1667, 0.3333, 0.4006], ["N", 0.3333, 0.6667, 0.4006], ["N", 0.3333, 0.1667, 0.4006], ["N", 0.5, 0.5, 0.4006], ["N", 0.6667, 0.8333, 0.4006], ["N", 0.5, 0.0, 0.4006], ["N", 0.6667, 0.3333, 0.4006], ["N", 0.8333, 0.6667, 0.4006], ["N", 0.8333, 0.1667, 0.4006], ["Ga", 0.0, 0.5, 0.3606], ["Ga", 0.1667, 0.8333, 0.3606], ["Ga", 0.0, 0.0, 0.3606], ["Ga", 0.1667, 0.3333, 0.3606], ["Ga", 0.3333, 0.6667, 0.3606], ["Ga", 0.3333, 0.1667, 0.3606], ["Ga", 0.5, 0.5, 0.3606], ["Ga", 0.6667, 0.8333, 0.3606], ["Ga", 0.5, 0.0, 0.3606], ["Ga", 0.6667, 0.3333, 0.3606], ["Ga", 0.8333, 0.6667, 0.3606], ["Ga", 0.8333, 0.1667, 0.3606], ["N", 0.1667, 0.6667, 0.3476], ["N", 0.3333, 1.0, 0.3476], ["N", 0.1667, 0.1667, 0.3476], ["N", 0.3333, 0.5, 0.3476], ["N", 0.5, 0.8333, 0.3476], ["N", 0.5, 0.3333, 0.3476], ["N", 0.6667, 0.6667, 0.3476], ["N", 0.8333, 1.0, 0.3476], ["N", 0.6667, 0.1667, 0.3476], ["N", 0.8333, 0.5, 0.3476], ["N", 0.0, 0.8333, 0.3476], ["N", 1.0, 0.3333, 0.3476], ["H", 0.3333, 1.0, 0.3267], ["H", 0.1667, 0.1667, 0.3267], ["H", 0.3333, 0.5, 0.3267], ["H", 0.5, 0.8333, 0.3267], ["H", 0.6667, 0.6667, 0.3267], ["H", 0.6667, 0.1667, 0.3267], ["H", 0.8333, 0.5, 0.3267], ["H", 0.0, 0.8333, 0.3267], ["H", 1.0, 0.3333, 0.3267], ["Ga", 0.9995, 0.505, 0.0024], ["Ga", 0.1626, 0.8278, 0.9993], ["Ga", 0.9897, 0.9912, 0.9984], ["Ga", 0.1667, 0.3275, 0.9982], ["Ga", 0.3288, 0.6626, 0.0002], ["Ga", 0.3267, 0.1683, 0.9986], ["Ga", 0.4994, 0.5045, 0.9988], ["Ga", 0.6644, 0.8336, 0.0019], ["Ga", 0.498, 0.9988, 0.0063], ["Ga", 0.6714, 0.3406, 0.0004], ["Ga", 0.8339, 0.6677, 0.002], ["Ga", 0.8336, 0.1668, 0.999], ["N", 0.1679, 0.666, 0.0141], ["N", 0.3301, 0.0001, 0.0116], ["N", 0.1566, 0.1577, 0.0132], ["N", 0.329, 0.4952, 0.0132], ["N", 0.4961, 0.832, 0.0147], ["N", 0.5001, 0.3356, 0.0113], ["N", 0.6669, 0.6686, 0.0141], ["N", 0.8302, 0.0013, 0.0132], ["N", 0.6665, 0.168, 0.0126], ["N", 0.8341, 0.5032, 0.0153], ["N", 0.0026, 0.8355, 0.0136], ["N", 0.9996, 0.3345, 0.0114], ["Ga", 0.1674, 0.6668, 0.0534], ["Ga", 0.3307, 0.0001, 0.0529], ["Ga", 0.1644, 0.1651, 0.0524], ["Ga", 0.3325, 0.4986, 0.0525], ["Ga", 0.4993, 0.8316, 0.0541], ["Ga", 0.4999, 0.3344, 0.052], ["Ga", 0.6665, 0.6662, 0.0533], ["Ga", 0.8339, 0.0004, 0.0529], ["Ga", 0.6685, 0.1684, 0.0533], ["Ga", 0.8336, 0.501, 0.054], ["Ga", 0.0006, 0.8345, 0.0529], ["Ga", 0.0011, 0.3334, 0.0522], ["N", 0.0, 0.5, 0.0661], ["N", 0.1667, 0.8333, 0.0661], ["N", 0.0, 0.0, 0.0661], ["N", 0.1667, 0.3333, 0.0661], ["N", 0.3333, 0.6667, 0.0661], ["N", 0.3333, 0.1667, 0.0661], ["N", 0.5, 0.5, 0.0661], ["N", 0.6667, 0.8333, 0.0661], ["N", 0.5, 0.0, 0.0661], ["N", 0.6667, 0.3333, 0.0661], ["N", 0.8333, 0.6667, 0.0661], ["N", 0.8333, 0.1667, 0.0661], ["Ga", 0.0, 0.5, 0.106], ["Ga", 0.1667, 0.8333, 0.106], ["Ga", 0.0, 0.0, 0.106], ["Ga", 0.1667, 0.3333, 0.106], ["Ga", 0.3333, 0.6667, 0.106], ["Ga", 0.3333, 0.1667, 0.106], ["Ga", 0.5, 0.5, 0.106], ["Ga", 0.6667, 0.8333, 0.106], ["Ga", 0.5, 0.0, 0.106], ["Ga", 0.6667, 0.3333, 0.106], ["Ga", 0.8333, 0.6667, 0.106], ["Ga", 0.8333, 0.1667, 0.106], ["N", 0.1667, 0.6667, 0.1191], ["N", 0.3333, 1.0, 0.1191], ["N", 0.1667, 0.1667, 0.1191], ["N", 0.3333, 0.5, 0.1191], ["N", 0.5, 0.8333, 0.1191], ["N", 0.5, 0.3333, 0.1191], ["N", 0.6667, 0.6667, 0.1191], ["N", 0.8333, 1.0, 0.1191], ["N", 0.6667, 0.1667, 0.1191], ["N", 0.8333, 0.5, 0.1191], ["N", 0.0, 0.8333, 0.1191], ["N", 1.0, 0.3333, 0.1191], ["Ga", 0.1667, 0.6667, 0.159], ["Ga", 0.3333, 1.0, 0.159], ["Ga", 0.1667, 0.1667, 0.159], ["Ga", 0.3333, 0.5, 0.159], ["Ga", 0.5, 0.8333, 0.159], ["Ga", 0.5, 0.3333, 0.159], ["Ga", 0.6667, 0.6667, 0.159], ["Ga", 0.8333, 1.0, 0.159], ["Ga", 0.6667, 0.1667, 0.159], ["Ga", 0.8333, 0.5, 0.159], ["Ga", 0.0, 0.8333, 0.159], ["Ga", 1.0, 0.3333, 0.159], ["N", 0.0, 0.5, 0.1721], ["N", 0.1667, 0.8333, 0.1721], ["N", 0.0, 0.0, 0.1721], ["N", 0.1667, 0.3333, 0.1721], ["N", 0.3333, 0.6667, 0.1721], ["N", 0.3333, 0.1667, 0.1721], ["N", 0.5, 0.5, 0.1721], ["N", 0.6667, 0.8333, 0.1721], ["N", 0.5, 0.0, 0.1721], ["N", 0.6667, 0.3333, 0.1721], ["N", 0.8333, 0.6667, 0.1721], ["N", 0.8333, 0.1667, 0.1721], ["Ga", 0.0, 0.5, 0.212], ["Ga", 0.1667, 0.8333, 0.212], ["Ga", 0.0, 0.0, 0.212], ["Ga", 0.1667, 0.3333, 0.212], ["Ga", 0.3333, 0.6667, 0.212], ["Ga", 0.3333, 0.1667, 0.212], ["Ga", 0.5, 0.5, 0.212], ["Ga", 0.6667, 0.8333, 0.212], ["Ga", 0.5, 0.0, 0.212], ["Ga", 0.6667, 0.3333, 0.212], ["Ga", 0.8333, 0.6667, 0.212], ["Ga", 0.8333, 0.1667, 0.212], ["N", 0.1667, 0.6667, 0.2251], ["N", 0.3333, 1.0, 0.2251], ["N", 0.1667, 0.1667, 0.2251], ["N", 0.3333, 0.5, 0.2251], ["N", 0.5, 0.8333, 0.2251], ["N", 0.5, 0.3333, 0.2251], ["N", 0.6667, 0.6667, 0.2251], ["N", 0.8333, 1.0, 0.2251], ["N", 0.6667, 0.1667, 0.2251], ["N", 0.8333, 0.5, 0.2251], ["N", 0.0, 0.8333, 0.2251], ["N", 1.0, 0.3333, 0.2251], ["H", 0.3333, 1.0, 0.2459], ["H", 0.1667, 0.1667, 0.2459], ["H", 0.3333, 0.5, 0.2459], ["H", 0.5, 0.8333, 0.2459], ["H", 0.6667, 0.6667, 0.2459], ["H", 0.6667, 0.1667, 0.2459], ["H", 0.8333, 0.5, 0.2459], ["H", 0.0, 0.8333, 0.2459], ["H", 1.0, 0.3333, 0.2459], ["O", 0.2081, 0.2762, 0.6988], ["B", 0.457, 0.7256, 0.9], ["O", 0.2856, 0.3781, 0.6543], ["O", 0.7059, 0.1011, 0.9209], ["O", 0.2169, 0.5496, 0.8588], ["Hf", 0.4324, 0.9277, 0.7394], ["Hf", 0.1249, 0.8105, 0.8213], ["O", 0.0253, 0.5255, 0.7117], ["B", 0.0267, 0.0184, 0.6331], ["O", 0.4532, 0.8036, 0.7133], ["O", 0.251, 0.9943, 0.8053], ["B", 0.7928, 0.3354, 0.7957], ["Hf", 0.8355, 0.5167, 0.6312], ["B", 0.2373, 0.3753, 0.7769], ["O", 0.4613, 0.798, 0.7715], ["O", 0.8524, 0.9824, 0.8986], ["O", 0.4109, 0.5895, 0.8898], ["B", 0.1348, 0.7752, 0.7527], ["B", 0.3069, 0.0693, 0.8633], ["B", 0.9769, 0.1978, 0.6527], ["O", 0.5121, 0.5681, 0.9639], ["B", 0.3644, 0.663, 0.6281], ["B", 0.247, 0.3991, 0.6286], ["O", 0.8147, 0.4196, 0.6646], ["O", 0.9405, 0.7967, 0.816], ["O", 0.3237, 0.5101, 0.7727], ["O", 0.6488, 0.7756, 0.8527], ["O", 0.8058, 0.3106, 0.7068], ["O", 0.1002, 0.9533, 0.6408], ["O", 0.0135, 0.0147, 0.7689], ["O", 0.8196, 0.9126, 0.7982], ["B", 0.9394, 0.384, 0.716], ["O", 0.4329, 0.6907, 0.6524], ["O", 0.14, 0.9541, 0.9118], ["O", 0.5354, 0.4594, 0.777], ["O", 0.0575, 0.4924, 0.766], ["O", 0.6697, 0.775, 0.6104], ["O", 0.7754, 0.7646, 0.9287], ["O", 0.1227, 0.8194, 0.6925], ["B", 0.7543, 0.0748, 0.6297], ["B", 0.7949, 0.2004, 0.9375], ["Hf", 0.6313, 0.7849, 0.6596], ["B", 0.1693, 0.6287, 0.8453], ["O", 0.0058, 0.0897, 0.6537], ["O", 0.4431, 0.209, 0.7794], ["O", 0.8186, 0.6674, 0.6056], ["O", 0.1763, 0.293, 0.6109], ["B", 0.8873, 0.9978, 0.7759], ["O", 0.6, 0.2488, 0.6813], ["O", 0.8862, 0.4802, 0.7968], ["B", 0.8281, 0.8005, 0.808], ["B", 0.4776, 0.8261, 0.7987], ["O", 0.3036, 0.173, 0.9625], ["O", 0.6156, 0.8186, 0.9647], ["B", 0.3083, 0.6129, 0.8788], ["O", 0.2698, 0.5277, 0.6202], ["O", 0.5827, 0.8082, 0.9105], ["O", 0.6556, 0.3677, 0.6098], ["O", 0.733, 0.3624, 0.9653], ["B", 0.6151, 0.7329, 0.8274], ["O", 0.8761, 0.1958, 0.6362], ["O", 0.5053, 0.7256, 0.812], ["O", 0.3877, 0.7585, 0.6083], ["B", 0.1611, 0.6024, 0.7206], ["O", 0.165, 0.2894, 0.9623], ["O", 0.2643, 0.1683, 0.7334], ["B", 0.2854, 0.218, 0.7075], ["B", 0.0322, 0.3618, 0.7585], ["O", 0.8223, 0.1398, 0.9614], ["O", 0.6773, 0.7762, 0.698], ["O", 0.0457, 0.6581, 0.9224], ["O", 0.3437, 0.7425, 0.8917], ["B", 0.8487, 0.7868, 0.9521], ["O", 0.0743, 0.7024, 0.7798], ["O", 0.4989, 0.4569, 0.6086], ["B", 0.4933, 0.6799, 0.962], ["O", 0.2591, 0.5691, 0.7124], ["O", 0.6781, 0.271, 0.8115], ["O", 0.6916, 0.9757, 0.6491], ["O", 0.8508, 0.6817, 0.9652], ["O", 0.4105, 0.2062, 0.6082], ["O", 0.9054, 0.9257, 0.9626], ["O", 0.0768, 0.6616, 0.8574], ["B", 0.7402, 0.3265, 0.6845], ["O", 0.0164, 0.7688, 0.7387], ["O", 0.8742, 0.3413, 0.9329], ["Hf", 0.078, 0.7814, 0.8904], ["B", 0.8579, 0.4153, 0.9531], ["B", 0.2066, 0.0932, 0.9064], ["B", 0.4784, 0.1727, 0.6957], ["B", 0.0112, 0.767, 0.7119], ["O", 0.2078, 0.7183, 0.737], ["O", 0.8242, 0.2571, 0.778], ["O", 0.8985, 0.7473, 0.8785], ["O", 0.7195, 0.6695, 0.6466], ["O", 0.1514, 0.7825, 0.9636], ["O", 0.9661, 0.9989, 0.6085], ["O", 0.982, 0.3141, 0.7331], ["Hf", 0.7566, 0.7927, 0.8873], ["B", 0.3969, 0.6642, 0.7167], ["O", 0.6974, 0.7444, 0.7473], ["O", 0.7047, 0.0641, 0.6034], ["O", 0.1941, 0.1877, 0.9225], ["O", 0.2896, 0.1446, 0.8834], ["O", 0.0579, 0.3097, 0.6688], ["Hf", 0.2111, 0.0749, 0.7684], ["B", 0.6341, 0.7216, 0.7229], ["O", 0.1446, 0.8127, 0.609], ["O", 0.2916, 0.2881, 0.7852], ["O", 0.2156, 0.6862, 0.8206], ["O", 0.4854, 0.9354, 0.8119], ["B", 0.744, 0.1221, 0.7669], ["B", 0.0037, 0.555, 0.7811], ["B", 0.4352, 0.3288, 0.7805], ["O", 0.6083, 0.0708, 0.7599], ["O", 0.008, 0.7148, 0.6486], ["B", 0.7321, 0.7028, 0.6196], ["O", 0.206, 0.9284, 0.8587], ["O", 0.0972, 0.3036, 0.7731], ["O", 0.4551, 0.0659, 0.7124], ["B", 0.5128, 0.341, 0.6109], ["O", 0.2513, 0.919, 0.7563], ["O", 0.8971, 0.703, 0.6937], ["B", 0.2218, 0.218, 0.9496], ["B", 0.0651, 0.6676, 0.9493], ["Hf", 0.5312, 0.6377, 0.7728], ["O", 0.3818, 0.2141, 0.6908], ["Hf", 0.4822, 0.1128, 0.8116], ["B", 0.0079, 0.746, 0.6758], ["O", 0.3679, 0.675, 0.9637], ["B", 0.0917, 0.8346, 0.631], ["Hf", 0.756, 0.9571, 0.9341], ["O", 0.4241, 0.1328, 0.8478], ["O", 0.8168, 0.053, 0.763], ["B", 0.1886, 0.3218, 0.6745], ["O", 0.4858, 0.6179, 0.7263], ["O", 0.983, 0.5326, 0.964], ["O", 0.6888, 0.6849, 0.8113], ["O", 0.9574, 0.488, 0.6091]]}, "definitions": "The barrier for holes is the channel's valence edge less the insulator's, and that for electrons is the insulator's conduction edge less the channel's. By our own rule, the glass's valence edge passes over one filled level for every 20 anions, which in oxides usually puts it 0.2 to 0.7 eV under the highest, and with nitrogen can put it further. Its conduction edge passes over up to as many empty levels that are spread over fewer than ten atoms.", "run_times": ["r²SCAN and HSE06 on the channel's crystal (4 atoms): 11 s on 16 vCPUs (Intel Xeon).", "melt, quench and vibrations of the glass with PET-MAD, 6 runs (117 atoms): 2,475 to 3,810 s each on 4 vCPUs (AMD EPYC).", "r²SCAN relaxation of the glass in the DFT code, 6 runs (117 atoms): 193 to 796 s each on 16 vCPUs (AMD EPYC).", "levels of the glass in the DFT code, once with HSE06 and twice with dielectric-dependent PBE0, 6 runs (117 atoms): 282 to 565 s each on 16 vCPUs (AMD EPYC, Intel Xeon).", "melt and quench of the insulator on the channel with PET-MAD, 10 runs (307 atoms): 824 to 2,450 s each on 16 vCPUs (AMD EPYC, Intel Xeon).", "r²SCAN relaxation of the stack in the DFT code, 10 runs (397 atoms): 597 to 1,536 s each on 16 vCPUs (Intel Xeon)."]}